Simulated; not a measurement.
{"formula": "Cs", "space_group": "Im-3m", "property": "surface energy and work function", "of": {"face": "(1 1 0)", "termination": "Cs, with Cs at 4.44 Å beneath it as cut"}, "method": {"name": "r²SCAN on a slab", "program": "dft", "known_error": "In our r²SCAN tests, work functions were 0.2 eV too low on average and up to 0.7 (37 faces of 16 crystals), and five elements' mean surface energies within 21% of measurement; compounds' are untested."}, "notes": ["The surface stress is rough: in our test on one face of a metal, it went from 0.8 to 1.9 N/m with the mesh and the thickness.", "The cut breaks 7.2 Cs–Cs (5.43 Å) bonds per nm², for the two new faces together.", "The slab is bare and stoichiometric. A learned potential (PET-OMat) chose its cut and starting positions, from which r²SCAN relaxed it, with its middle held. A reconstruction may have been missed, and no other thickness was tried."], "caution": "Some of these results are doubtful; see the notes after them.", "values": {"surface_energy_J_per_m2": 0.069, "work_function_eV": 2.03, "tensile_surface_stress_averaged_over_directions_N_per_m": 0.0, "outer_atoms_move_out_from_slab_middle_A": {"Cs": -0.15}}, "measured": ["The measured work function is 1.92 eV, at 300 K, by Fowler's photoelectric method, on a polycrystal (Alchagirov et al., 2006).", "A measured value depends on the face, and on how clean and flat the surface was.", "Measured: work function 2.18 eV (bcc, single crystal, (110) face)."], "structure": {"cell": {"a": 6.276}, "sites": [["Cs", "2a", 0, 0, 0]], "relaxed_in": "r²SCAN", "starting_structure": "a measured one from the Crystallography Open Database", "slab": {"atoms": 4, "thickness_A": 17.8, "surface_cell": {"a": 5.43, "b": 5.43, "gamma": 109.5}}}, "ground_state": {"method": "r²SCAN", "program": "dft", "energy_above_hull_meV_per_atom": 0, "magnetic_order": "none"}, "notes_on_the_results": {"notes": ["The surface energy is so low that long-range dispersion forces, which r²SCAN lacks, may add much to it.", "The atoms of so soft a crystal can stay where the learned potential left them, with forces under the limit, so the outer atoms' moves are unsure.", "Another cut of this face gives 0.11 J/m².", "The remaining notes are on the crystal's structure and ground state.", "Its volume ends 11% larger than in the measured structure from which it began, which is beyond the usual error."]}, "run_times": {"this_property": ["The learned potential PET-OMat, first guess at the structure, which DFT may not use (1 atom): 8 s on 4 vCPUs (AMD EPYC).", "The learned potential PET-OMat, screening and relaxations of candidate slabs, 3 runs (at most 112 atoms): from 20 s (1 face) to 31 s (7 faces) on 16 vCPUs (AMD EPYC), summing to 75 s.", "r²SCAN relaxation in a fixed cell, 2 runs (cell with vacuum, 2 steps): 28 s (4 atoms, 49 k-points) and 30 s (5 atoms, 36 k-points) on 4 vCPUs (Intel Xeon).", "r²SCAN relaxation in a fixed cell, 4 runs (cell with vacuum): from 16 s (6 atoms, 35 k-points, 2 steps) to 34 s (10 atoms, 18 k-points, 5 steps) on 16 vCPUs, summing to 96 s.", "r²SCAN single point, 7 runs: from 16 s (1 atom, 1,701 k-points) to 73 s (1 atom, 1,820 k-points) on 4 vCPUs, summing to 4.5 min.", "r²SCAN single point, 5 runs: from 7 s (6 atoms, 70 k-points, cell with vacuum) to 17 s (12 atoms, 40 k-points, cell with vacuum) on 16 vCPUs (AMD EPYC), summing to 65 s.", "Together these used 85 vCPU-minutes.", "These runs were for 6 cuts of its faces together."]}}